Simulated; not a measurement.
{"formula": "CaCu2AgAl2", "space_group": "Cmmm", "property": "optical response and colour of a metal", "method": {"name": "r²SCAN", "program": "dft", "known_error": "In our tests on 21 metals, its reflectance near 633 nm missed the measured one by 4 percentage points in the median, but by 19 to 28 in copper, TiN and AuAl₂, and in an earlier test by 38 in VN."}, "notes": ["The spectrum is that of independent particles, without local fields or spin–orbit coupling. The free electrons' damping isn't calculated, but taken as 0.1 eV. The transitions between bands are smeared by 0.1 eV, and their lifetimes, which would smooth peaks and dips, are left out.", "A reflectance is a flat surface's at normal incidence, and the colour is that of its mirror reflection in daylight. They and ε are means over polarisations. The film is free-standing and has that mean ε, and the sunlight is AM1.5G. The sphere is far smaller than the wavelength, and a value for a range is a mean over photon energy.", "r²SCAN puts the filled d bands of Cu too high, so any transitions from them begin too low, in a true metal by some tenths of an eV.", "The lowest plasmon is taken as the first energy at which ε₁ rises through zero with an ε₂ under 2, or under 5 if that zero is sharp. The strongest peak of energy loss can lie far higher. Over 8 eV ε₁ often grazes zero, so the plasmon can be many eV wide, and another zero could have counted. Its energy hasn't been tested against measurement."], "structure": {"cell": {"a": 5.131, "b": 9.854, "c": 4.089}, "sites": [["Ca", "2a", 0, 0, 0], ["Cu", "4f", 0.25, 0.25, 0.5], ["Ag", "2c", 0.5, 0, 0.5], ["Al", "4i", 0, 0.3125, 0]], "relaxed_in": "r²SCAN", "starting_structure": "a calculated one from the Open Quantum Materials Database"}, "values": {"unscreened_plasma_energy_of_free_electrons_eV": 5.45, "least_unscreened_plasma_energy_over_polarisations_eV": 3.95, "polarisation_of_plasmon_and_onset": "along c", "lowest_plasmon_eV": 12.88, "interband_onset_eV": null, "reflectance_percent": {"450 nm": 49, "550 nm": 60, "633 nm": 62, "650 nm": 63}, "permittivity_at_633_nm": {"ε1": -6.5, "ε2": 11}, "interband_ε2": {"0.5 eV": 47, "0.75 eV": 45, "1 eV": 30, "1.25 eV": 24, "1.5 eV": 16, "2 eV": 11, "3 eV": 8.7, "5 eV": 6.1}, "plasmonic_quality_−ε1/ε2_at_633_nm": 0.57, "colour_CIELAB": {"L*": 81, "a*": -2, "b*": 9, "C*": 9}, "sunlight_absorbed_by_an_opaque_piece_percent": 34, "daylight_through_a_10_nm_film_percent": 33, "width_of_hyperbolic_range_eV": 0.0, "absorption_of_a_small_sphere_in_water_um2_per_um3": {"400 to 700 nm": 24, "700 to 1350 nm": 4.8}, "mean_interband_ε2_from_800_to_2500_nm": 32}, "ground_state": {"method": "r²SCAN", "program": "dft", "energy_above_hull_meV_per_atom": 47, "magnetic_order": "none"}, "notes_on_the_results": {"notes": ["The free electrons' plasma energy is 5.45 eV (5.5 along a, 3.9 along b and 6.6 along c). The plasmon is given for light polarised along c, where the crystal conducts best. With the transitions between bands, the lowest plasmon lies at 12.88 eV, where that polarisation's ε₁ rises through zero and ε₂, with the free electrons' part, is 0.79.", "For light polarised along c, the ε₂ of the transitions between bands is already over 1 at 0.3 eV, the lowest energy that is looked at, so no onset is given. A clear window, in which it stays under 1 just above the plasmon, is looked for only where the plasmon lies under 5 eV.", "At 633 nm, by axis, ε is −12 + 7.1i along a, −0.19 + 14i along b and −7.2 + 14i along c. Depending on the polarisation, it reflects 77% along a, 48% along b and 60% along c, a contrast of 29 points.", "The absorption of a small sphere of it in water has no strong, clear peak between 0.5 and 5 eV, but rises to 86 μm² per μm³ by 5 eV. The sphere's plasmon needs ε₁ near −3.5 and a small ε₂.", "From 2.61 eV to 3.60 eV, ε₁ is negative for one polarisation and positive for another, and that is the widest of several such stretches. But to count as hyperbolic it has to be larger in size than ε₂ in both, and no such range is 0.05 eV wide. Within that stretch it comes nearest at 3.08 eV, where ε is −0.53 + 7.1i along a, 1.8 + 13i along b and −5.5 + 6.6i along c."]}, "run_times": {"this_property": ["r²SCAN single point with independent-particle optics (6 atoms, 576 k-points, 288-point k-mesh for the optics, 74 bands, k·p interpolation between the k-points): 57 s on 4 vCPUs (AMD EPYC)."]}}